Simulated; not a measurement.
{"formula": "GaHf2Te4", "space_group": "C2/m", "property": "Bader charges", "method": {"name": "r²SCAN+rVV10, with Bader's analysis of the density", "program": "our DFT code", "known_error": "In our tests on over 100 crystals, our DFT code's and VASP's mean charges of an element differed by 0.01 e in the median, and by about 0.3 e at most, in perchlorates, where our DFT code's match a calculation with all the electrons."}, "notes": ["A Bader charge is not an oxidation state: in a salt it's usually smaller, and in an alloy it also counts how the atoms share the space.", "Our own script averages the atoms' charges, and gives any maximum of the density on a bond between two like atoms of a non-metal or metalloid to those atoms.", "Electrons between the atoms, as in an electride, count as an atom's unless the density has a maximum there.", "The values leave out spin–orbit coupling."], "structure": {"cell": {"a": 17.016, "b": 3.965, "c": 6.877, "beta": 113.32}, "sites": [["Ga", "2a", 0, 0, 0], ["Hf", "4i", 0.2524, 0, 0.2602], ["Te", "4i", 0.1347, 0, 0.4708], ["Te", "4i", 0.3605, 0, 0.0259]], "relaxed_in": "r²SCAN+rVV10", "starting_structure": "a calculated one from the Alexandria database"}, "values": {"mean_charges_e": {"Ga": 0.45, "Hf": 1.74, "Te": -0.98}, "mean_basin_volumes_Å3": {"Ga": 23.2, "Hf": 15.2, "Te": 39.6}}, "ground_state": {"method": "r²SCAN+rVV10", "program": "our DFT code", "energy_above_hull_meV_per_atom": 131, "magnetic_order": "none"}, "run_times": {"this_property": ["Our DFT code, r²SCAN+rVV10 single point with Bader charges (7 atoms, 450 k-points): 19 s on 16 vCPUs (AMD EPYC)."]}}